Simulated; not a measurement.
{"formula": "Sr2MgPaS5", "space_group": "Cmc2_1", "property": "magnetic ordering temperature, exchange couplings and magnons", "method": {"name": "r²SCAN linear response, with a classical Monte Carlo", "program": "The DFT code and UppASD 6.0.2", "known_error": "Our tests had too few crystals with such spins to give its error."}, "notes": ["These values belong to the calculated collinear order, which may well not be the real one, and another order would have others.", "The spins are turned slightly, with all the electrons free to relax, and the energy is mapped on E = −Σ J e·e over pairs of unit vectors, so a positive J favours parallel spins.", "The response is on a k-mesh of 32 points, with 372 empty bands and a smearing of 0.05 eV.", "The Curie–Weiss temperature is much rougher than an ordering temperature, and can have the wrong sign where couplings compete.", "With the same couplings, quantum spins S would have mean-field and Curie–Weiss temperatures (S + 1)/S times as large as these classical ones.", "The remaining notes are on the crystal's structure and ground state.", "Few compounds of Pa have been made, so a missing competing phase is likelier than usual.", "A partly filled 5f shell has several states in r²SCAN, and a calculation can end in one that is up to 0.1 eV per atom above the lowest, with another gap and another ranking of the magnetic orders.", "r²SCAN puts the filled 5f levels of protactinium too high and the empty ones too low, so the real gap may be much wider than r²SCAN's.", "With spin–orbit coupling a gap in r²SCAN is usually too narrow, so it needn't be nearer the real one than the gap without.", "r²SCAN can choose the wrong magnetic order, or give one to a crystal that really has none."], "caution": "Some of these results are doubtful; see the notes after them.", "structure": {"cell": {"a": 4.123, "b": 17.15, "c": 12.639}, "sites": [["Sr", "4a", 0, 0.1029, 0], ["Sr", "4a", 0, 0.1256, 0.3856], ["Mg", "4a", 0, 0.4796, 0.224], ["Pa", "4a", 0, 0.2133, 0.6753], ["S", "4a", 0, 0.0572, 0.635], ["S", "4a", 0, 0.2813, 0.0294], ["S", "4a", 0, 0.3041, 0.3162], ["S", "4a", 0, 0.3713, 0.6853], ["S", "4a", 0, 0.4978, 0.9103]], "relaxed_in": "r²SCAN", "starting_structure": "a calculated one from the Alexandria database"}, "values": {"neel_temperature_K": null}, "ground_state": {"method": "r²SCAN", "program": "dft", "energy_above_hull_meV_per_atom": 40, "magnetic_order": "antiferromagnetic"}, "notes_on_the_results": {"notes": ["Because of the f moments of Pa, none of the figures below is given as a value.", "In this calculation it is an insulator. Its spins are Pa 1.00 μB, with what they induce around them. Spin–orbit coupling is left out, and the functional describes the f moments of Pa badly, so what follows may be far from the truth.", "The chief couplings in meV, each with the first atom's number of such neighbours and how their spins lie: Pa–Pa −0.21 (2 at 4.12 Å, opposed), +0.16 (4 at 6.77 Å, half opposed), −0.05 (2 at 8.25 Å, parallel), −0.02 (4 at 8.82 Å, half opposed), −0.05 (4 at 8.93 Å, half opposed).", "All of one atom's couplings add up to: Pa +0.39 meV. In such a sum each counts as positive where it favours this order. The model fades them out between 7 and 14 Å, and each sum is of the faded ones, though the chief couplings are given whole. Pairs that the crystal's symmetry relates have different couplings in this order, which no Heisenberg model on a rigid lattice would give. The couplings are therefore averaged, and then add up to: Pa +0.34 meV. In the model, parallel spins lie 0.22 meV per spin above this order, with the structure held.", "Cooled in UppASD, the model ends in a spiral or canted state, 0.22 meV per spin below this order. That gain is 56.9% of the cooled state's energy. In that state the Pa–Pa pairs at 4.12 Å that are opposed in this order have a mean cosine of −0.38, and the Pa–Pa pairs at 6.77 Å that are opposed in this order have a mean cosine of +0.56. That is for the averaged couplings. With those that were calculated, a small turn lowers this order's energy markedly, so a canted state or another order may lie lower.", "In a classical Monte Carlo (UppASD) the cooled state orders at 1.7 K, against 3.0 K in mean field. That state isn't the collinear order that was calculated. Couplings from small turns may not hold so far from the calculated order, so they suggest only that turning some spins would lower it. The Curie–Weiss temperature is −0.42 K for these classical spins.", "In our tests this response put near neighbours' couplings up to about 4 meV too far in favour of the order that it started from. With couplings as weak as these, that can decide whether the order is stable, and raise its temperature and its magnons' energies and speeds.", "The remaining notes are on the crystal's structure and ground state.", "The ground state's moments on protactinium are the spins alone, without the orbital moments that spin–orbit coupling brings. The real moments on protactinium, and their order, may be quite different, or they may vanish.", "The ground state's band edges weren't searched for again with spin–orbit coupling, so its gap with that may be too wide."]}, "run_times": {"this_property": ["r²SCAN single point (36 atoms, 20 k-points, spin-polarised, light settings): 31 s on 16 vCPUs (Intel Xeon).", "r²SCAN single point with exchange couplings (36 atoms, 32 k-points, spin-polarised): 19 min on 32 vCPUs (Intel Xeon).", "UppASD, classical Heisenberg Monte Carlo temperature scan with the model's ground state (4 spins and 104 couplings per cell, supercells of some thousands of spins): 35 s on 16 vCPUs (AMD EPYC).", "Together these used 10 vCPU-hours."]}}